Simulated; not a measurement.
{"material": "amorphous Cu₆₉Hf₃₁", "nominal_atomic_percent": {"Cu": 69.0, "Hf": 31.0}, "how_its_cells_were_made": "The learned potential PET-MAD-S 1.6 cooled 6 melts of about 100 atoms (starting temperature 1700 to 2000 K) at 14 to 16 K/ps, with its pressure corrected to DFT's, to 45% of their starting temperature, and then to 300 K in a few ps. VASP, in r²SCAN at one k-point, without spin, then relaxed each glass's atoms and volume at 0 K. So fast a quench leaves more disorder than a real glass has, and the composition may really crystallise or unmix.", "cell": "Number 4 of 6. One cell's values scatter about the glass's.", "atoms_in_the_cell": {"Cu": 70, "Hf": 31}, "structure": {"method": "A learned potential's quench, relaxed in r²SCAN by VASP.", "cubic_cell_side_angstrom": 11.439, "positions_angstrom": {"Cu": [[8.43, 9.59, 2.49], [1.9, 3.84, 7.33], [4.59, 0.12, 6.98], [5.92, 9.07, 6.63], [7.05, 6.77, 5.8], [6.41, 2.46, 10.18], [9.57, 0.1, 5.74], [8.18, 0.48, 1.6], [8.39, 2.17, 5.95], [1.8, 8.23, 7.44], [4.36, 3.03, 0.09], [7.11, 11.24, 6.55], [7.39, 1.5, 8.14], [0.29, 1.38, 5.16], [8.18, 5.43, 1.51], [0.56, 8.11, 0.24], [0.7, 4.47, 9.43], [5.66, 8.02, 4.14], [0.75, 1.84, 2.72], [7.57, 0.02, 4.14], [9.73, 4.72, 8.87], [2.89, 10.32, 5.85], [5.25, 0.79, 3.37], [9.98, 2.72, 4.22], [3.75, 8.1, 5.68], [4.35, 4.25, 7.39], [3.21, 0.57, 10.81], [8.31, 3.96, 10.71], [5.5, 4.99, 5.38], [9.76, 7.66, 9.24], [4.34, 6.45, 10.6], [9.79, 4.27, 6.26], [3.11, 4.17, 9.81], [3.24, 1.46, 1.78], [8.83, 6.3, 7.3], [3.69, 5.22, 1.23], [2.69, 6.18, 8.65], [1.97, 5.94, 11.07], [7.91, 9.06, 9.99], [2.75, 5.91, 6.28], [3.99, 9.27, 7.93], [10.81, 0.95, 0.74], [5.51, 8.44, 9.96], [10.26, 5.08, 3.12], [3.42, 3.68, 5.25], [7.77, 7.18, 3.34], [7.08, 2.88, 1.06], [6.09, 10.07, 2.62], [6.01, 4.94, 0.48], [7.54, 2.2, 3.33], [6.01, 5.67, 2.92], [10.62, 2.85, 10.41], [1.23, 10.65, 3.99], [1.71, 2.21, 9.25], [2.95, 7.8, 1.19], [0.6, 7.02, 9.53], [2.16, 1.45, 6.88], [4.37, 9.89, 0.5], [9.84, 6.68, 5.06], [0.17, 9.27, 9.04], [2.61, 11.13, 8.57], [10.62, 9.32, 4.5], [10.38, 8.44, 6.83], [5.3, 10.49, 4.92], [8.26, 7.78, 0.63], [7.74, 8.3, 7.82], [5.47, 4.6, 9.55], [2.46, 3.65, 2.82], [0.98, 8.77, 2.51], [6.99, 10.03, 0.38]], "Hf": [[7.91, 4.56, 4.4], [10.86, 2.27, 7.63], [1.14, 6.0, 2.07], [2.7, 8.82, 10.14], [5.75, 2.19, 5.71], [0.75, 4.26, 4.77], [7.29, 4.14, 7.69], [0.23, 0.25, 9.83], [8.18, 9.11, 5.18], [10.25, 0.08, 3.15], [2.86, 1.24, 4.38], [9.96, 9.8, 0.05], [5.68, 7.65, 1.26], [1.14, 7.59, 4.82], [0.09, 5.97, 7.26], [8.57, 1.04, 10.51], [10.47, 5.68, 11.28], [1.5, 3.04, 0.38], [9.24, 10.62, 8.26], [5.57, 0.74, 0.75], [0.5, 10.68, 6.74], [5.06, 3.32, 2.87], [3.56, 9.44, 3.19], [3.61, 6.14, 3.79], [7.49, 6.39, 9.98], [5.18, 6.75, 7.76], [6.01, 10.88, 9.23], [1.54, 10.89, 1.12], [9.64, 3.07, 1.61], [10.12, 7.6, 2.45], [4.3, 2.03, 8.71]]}}, "density": {"method": "The volume that VASP's r²SCAN gave after the learned potential's quench.", "known_error": "Against 31 measured amorphous metals it was 3% high on average, and its root-mean-square error in a change was 9%.", "g_per_cm3": 11.1}, "resistivity": {"method": "Calculated by the Kubo–Greenwood formula, in r²SCAN without spin, by our plane-wave PAW DFT code, at 500 eV on a shifted 3×3×3 mesh. The formula's delta function is broadened to a half-width of 0.1 eV at 1/e of its height. The conductivity is averaged over the axes. The structure is VASP's relaxed one, with no thermal motion, so the temperature enters only by the Fermi function. Spin–orbit coupling, localisation beyond the cell, and a real sample's impurities, voids and surfaces are left out.", "known_error": "It narrowly missed our bar on 93 measured amorphous metals with under 40% of Mn, Fe and Co. It was about 10% low on average, and the root-mean-square error of the logarithm was 26% (32% among films), against 53% for one constant. By a split made afterwards, the 71 that are based on transition metals give 21% against 28%, with 83% of clearly different pairs in the right order, where our bar is 85%. All ten that measure over 300 µΩ cm came out at 0.4 to 0.7 of that. Only one of the 93 held nitrogen, and none was a boride or phosphide of an early transition metal.", "at_300_k_microohm_cm": 163.0, "at_other_broadenings_microohm_cm": {"0.05 eV": 171.0, "0.2 eV": 160.0, "0.4 eV": 155.0}, "notes_on_the_results": {"cautions": ["Among the checked alloys that were calculated at 100 to 200 µΩ cm, one constant did as well as this method (22%), so a small difference from another such alloy may not be real."]}}, "density_of_states": {"method": "Our sums over the same levels, in r²SCAN without spin, by our plane-wave PAW DFT code, each broadened by exp(−x²/s²) with s = 0.15 eV, and counting both spins.", "known_error": "It wasn't checked against measurements. A measured Sommerfeld coefficient is larger than the bare one, by the electrons' coupling to vibrations and spins.", "at_the_fermi_level_per_ev_and_atom": 0.56}, "run_times": ["r²SCAN ground state and Kubo–Greenwood sums in our DFT code (101 atoms): 395 s on 16 vCPUs (AMD EPYC)."]}